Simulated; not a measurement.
{"formula": "IrSe2", "space_group": "P-1", "property": "Bader charges", "method": {"name": "r²SCAN+rVV10, with Bader's analysis of the density", "program": "our DFT code", "known_error": "In our tests on over 100 crystals, our DFT code's and VASP's mean charges of an element differed by 0.01 e in the median, and by about 0.3 e at most, in perchlorates, where our DFT code's match a calculation with all the electrons."}, "notes": ["Sites are numbered by element in the order of the structure's list, and are given only where an element's atoms differ by 0.05 e or more.", "A Bader charge is not an oxidation state: in a salt it's usually smaller, and in an alloy it also counts how the atoms share the space.", "Our own script averages the atoms' charges, and gives any maximum of the density on a bond between two like atoms of a non-metal or metalloid to those atoms.", "The values leave out spin–orbit coupling."], "caution": "The crystal's structure or ground state is in some doubt; see the notes after the results.", "values": {"mean_charges_e": {"Ir": 0.26, "Se": -0.13}, "charges_of_unlike_sites_e": {"Se1": -0.09, "Se2": -0.17}, "mean_basin_volumes_Å3": {"Ir": 16.6, "Se": 23.8}}, "structure": {"cell": {"a": 3.709, "b": 5.935, "c": 6.179, "alpha": 97.45, "beta": 105.66, "gamma": 96.57}, "sites": [["Ir", "2i", 0.1973, 0.2207, 0.0074], ["Se", "2i", 0.2001, 0.8698, 0.7489], ["Se", "2i", 0.375, 0.6273, 0.2167]], "relaxed_in": "r²SCAN+rVV10", "starting_structure": "a calculated one from the Alexandria database"}, "ground_state": {"method": "r²SCAN+rVV10", "program": "our DFT code", "energy_above_hull_meV_per_atom": 66, "magnetic_order": "none"}, "notes_on_the_results": {"notes": ["The remaining notes are on the crystal's structure and ground state.", "The crystal lies 66 meV per atom above another structure of this formula, a measured one (COD 9009096) in space group Pnma.", "In r²SCAN+rVV10, a gap as narrow as this crystal's is often half the real one, or less."]}, "run_times": {"this_property": ["Our DFT code, r²SCAN+rVV10 single point with Bader charges (6 atoms, 300 k-points): 9 s on 16 vCPUs (AMD EPYC)."]}}